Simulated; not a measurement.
{"formula": "Ba6SrIr", "space_group": "C2/c", "property": "relaxed structure and formation energy", "method": {"name": "r²SCAN", "program": "our DFT code", "known_error": "On alloys and other crystals with few anions or none in our tests, it missed measured formation enthalpies by 0.05 eV per atom and volumes by 1.5% on average. Its competing phases and elements may have used any of our builds. Put on one zero, their energies agreed within 0.13 meV per atom in nine of ten, but about one magnetic run in fifty ended in another state."}, "notes": ["A learned potential took the relaxation's first steps, and DFT finished it. No distortion of lower symmetry was looked for, except any that an order of spins or orbitals brings, so the crystal may be unstable against one.", "The values with spin–orbit coupling rest on a further run, with no atom moved and the spins started along c. All the others leave it out. In our tests on six compounds, our DFT code and VASP differed by 0.01 eV per atom on average in the coupling's effect on the formation energy.", "The hull is built from a list of measured and predicted phases of these elements, in the same method. Most of those were relaxed by a learned potential and then loosely by DFT, which in a few left the potential's cell as it was.", "In our tests the cohesive energies of 22 transition metals missed by 0.4 eV per atom on average, and a compound carries its elements' errors in proportion.", "The states at the Fermi level are averaged over about 0.1 eV.", "A label such as Ba1 counts that element's sites, in the structure's order.", "The formation energy is relative to bcc Ba, fcc Sr (ferromagnetic in r²SCAN, unlike the real metal; the moments lower that metal by about 8 meV per Sr atom) and fcc Ir.", "Our list of phases has no other structure of this formula, so none was compared.", "r²SCAN can give a metal moments that are too large, or that the real one lacks, and can choose the wrong order."], "caution": "Some of these results are doubtful; see the notes after them.", "structure": {"cell": {"a": 15.558, "b": 7.872, "c": 15.459, "beta": 101.79}, "sites": [["Ba", "8f", 0.0807, 0.0967, 0.8956], ["Ba", "8f", 0.1474, 0.4371, 0.534], ["Ba", "8f", 0.2162, 0.0891, 0.1684], ["Sr", "4e", 0, 0.4076, 0.25], ["Ir", "4c", 0.25, 0.25, 0]], "relaxed_in": "r²SCAN", "before_relaxation": {"source": "a calculated one from the Alexandria database", "space_group": "C2/c", "cell": {"a": 15.504, "b": 7.831, "c": 15.342, "beta": 101.99}, "sites": [["Ba", "8f", 0.0787, 0.0942, 0.8944], ["Ba", "8f", 0.147, 0.4315, 0.5346], ["Ba", "8f", 0.2162, 0.0865, 0.1711], ["Sr", "4e", 0, 0.4081, 0.25], ["Ir", "4c", 0.25, 0.25, 0]]}}, "values": {"formation_energy_eV_per_atom": -0.164, "energy_above_hull_meV_per_atom": 0, "cohesive_energy_eV_per_atom": 2.81, "band_gap_eV": 0.0, "states_at_fermi_level_per_eV_per_atom": 0.79, "unenhanced_sommerfeld_coefficient_mJ_per_K2_per_mol_of_atoms": 1.86, "density_g_per_cm3": 3.96, "volume_Å3_per_atom": 57.92, "magnetic_order": "ferromagnetic", "kind_of_order_is_decided_in_this_method": false, "net_moment_μB_per_formula_unit": 0.85, "formation_energy_with_spin_orbit_eV_per_atom": -0.149, "band_gap_with_spin_orbit_eV": 0.0, "states_at_fermi_level_with_spin_orbit_per_eV_per_atom": 0.79, "dimensions_of_bonding": 3, "is_polar": false, "nearest_neighbours_Å": {"Ba–Ir": 3.04, "Ba–Sr": 4.52}, "neighbours": {"Ba1": "1 Ir at 3.04 Å, 4 Ba at 4.27 to 4.33 Å and 2 Sr at 4.55 and 4.61 Å", "Ba2": "1 Ir at 3.04 Å, 10 Ba at 4.27 to 4.75 Å and 2 Sr at 4.52 and 4.59 Å", "Ba3": "1 Ir at 3.04 Å, 4 Ba at 4.28 to 4.31 Å and 2 Sr at 4.57 Å", "Sr": "12 Ba at 4.52 to 4.61 Å [anticuboctahedron]", "Ir": "6 Ba at 3.04 Å [octahedron]"}, "lowest_mixture_of_other_formulas": [{"formula": "Ba6Ir", "space_group": "Pnma", "share_of_atoms": 0.867, "formation_energy_eV_per_atom": -0.181, "structure_is_from": "Alexandria"}, {"formula": "BaSr17", "space_group": "C2/m", "share_of_atoms": 0.125, "formation_energy_eV_per_atom": -0.006, "structure_is_by_analogy": true}, {"formula": "Sr6Ir", "space_group": "Pnma", "share_of_atoms": 0.008, "formation_energy_eV_per_atom": -0.158, "structure_is_from": "Alexandria"}], "energy_above_that_mixture_meV_per_atom": -5}, "notes_on_the_results": {"notes": ["The relaxed crystal is itself among the listed phases, one from Alexandria.", "The magnetic order is undecided, since a rougher run with opposed spins, which are slight within the atomic spheres, ended near or below parallel spins and wasn't followed up."]}, "run_times": {"relaxation_and_ground_state": ["The learned potential PET-MAD, first guess at the structure, which DFT may not use (16 atoms): 12 s on 4 vCPUs (AMD EPYC).", "Our DFT code, r²SCAN single point (16 atoms, 15 k-points, spin-polarised): 80 s on 4 vCPUs (AMD EPYC).", "Our DFT code, r²SCAN single point, 11 runs (light settings): from 12 s (16 atoms, 50 k-points) to 4.4 min (32 atoms, 30 k-points, spin-polarised) on 16 vCPUs (AMD EPYC), summing to 15 min.", "Our DFT code, r²SCAN relaxation, 4 runs (16 atoms): from 28 s (120 k-points, 2 steps) to 2.2 min (120 k-points, spin-polarised, 2 steps) on 16 vCPUs (AMD EPYC), summing to 4.8 min.", "Our DFT code, r²SCAN single point with band energies (16 atoms, 120 k-points, bands at 102 k-points, spin-polarised): 2.9 min on 16 vCPUs (AMD EPYC).", "Our DFT code, r²SCAN single point with density of states (16 atoms, 24 k-points, 192-point k-mesh for the density of states, spin-polarised): 72 s on 16 vCPUs (AMD EPYC).", "Our DFT code, r²SCAN+SOC single point with density of states (16 atoms, 24 k-points, 192-point k-mesh for the density of states): 4.0 min on 16 vCPUs (AMD EPYC).", "Together these used 7.5 vCPU-hours."]}}